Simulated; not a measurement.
{"formula": "Ba2LaInTe5", "space_group": "Cmc2_1", "property": "spin–orbit splittings at the band edges", "method": {"name": "r²SCAN with spin–orbit coupling", "program": "dft", "known_error": "In our tests on 11 semiconductors with no atom heavier than tellurium, r²SCAN's split-off energies were typically 5% under the measured ones (in Carrier and Wei, arXiv:cond-mat/0403409), while its gaps are usually too narrow, and its spin splittings have had only one test against measurement (Sakano et al., arXiv:1205.3005)."}, "notes": ["The bands, and so the gap, were made self-consistent with spin–orbit coupling, with no atom moved.", "Coordinates of k are in the reciprocal axes of the conventional cell.", "The remaining notes are on the crystal's structure and ground state.", "Without spin–orbit coupling, a narrow gap in r²SCAN+rVV10 of a compound of Sb, Te, Hg or Tl can be too wide as well as too narrow.", "With spin–orbit coupling a gap in r²SCAN+rVV10 is usually too narrow, so it needn't be nearer the real one than the gap without."], "caution": "Some of these results are doubtful; see the notes after them.", "values": {"r²SCAN_gap_without_the_coupling_eV": 1.02, "r²SCAN_gap_with_the_coupling_eV": 0.81, "valence_top_at": "near k = (0.01, 0.01, 0)", "conduction_bottom_at": "near k = (0.01, 0.01, 0)", "valence_spin_splitting_meV": 0, "valence_spin_splitting_coefficient_α_eV_Å": 0.19, "conduction_spin_splitting_meV": 11, "conduction_spin_splitting_coefficient_α_eV_Å": 0.61}, "structure": {"cell": {"a": 4.631, "b": 20.497, "c": 14.202}, "sites": [["Ba", "4a", 0, 0.1173, 0], ["Ba", "4a", 0, 0.1267, 0.3629], ["La", "4a", 0, 0.2083, 0.664], ["In", "4a", 0, 0.4439, 0.2479], ["Te", "4a", 0, 0.0449, 0.6323], ["Te", "4a", 0, 0.2929, 0.0118], ["Te", "4a", 0, 0.3129, 0.3241], ["Te", "4a", 0, 0.3604, 0.6796], ["Te", "4a", 0, 0.496, 0.9203]], "relaxed_in": "r²SCAN+rVV10", "starting_structure": "a calculated one from the Alexandria database"}, "ground_state": {"method": "r²SCAN+rVV10", "program": "dft", "energy_above_hull_meV_per_atom": 0, "magnetic_order": "none"}, "notes_on_the_results": {"notes": ["Without the coupling, the valence edge at Γ has three levels within 120 meV. With it, the second pair of levels there lies 98 meV lower than the first, and the third 310 meV lower. The closest fit to one threefold level has a split-off energy of 247 meV. That doesn't count as a value, since without the coupling another level lies only 153 meV beyond them, and may be among those pairs.", "Without the coupling, the conduction edge isn't a threefold level that lies clear of the other bands, so it gets no split-off energy.", "Spins at the valence edge: the band's two branches lie within 1 meV of each other. Near Γ they part by 2αk, with a linear coefficient α of 0.19 eV Å along [0 1 0], 0.05 along [1 0 0], and next to nothing at right angles to both. The spins keep mostly to one axis, along [1 0 0]. Their component along it makes up 96% of their squared length, with each direction of k weighted by its splitting squared. Rashba's pattern makes up 70% of the spins' squared length, with the same weights.", "Spins at the conduction edge: the band's two branches lie 11 meV apart. The edge lies 0.010 Å⁻¹ from Γ, where time reversal makes them meet, and 3.1 meV lower than the band there. Near Γ they part by 2αk, with a linear coefficient α of 0.61 eV Å along [1 0 0], 0.15 along [0 1 0], and next to nothing at right angles to both. The spins keep mostly to one axis, along [0 1 0]. Their component along it makes up 94% of their squared length, with each direction of k weighted by its splitting squared. Rashba's pattern makes up 73% of the spins' squared length, with the same weights."]}, "run_times": {"this_property": ["r²SCAN single point (18 atoms, 20 k-points): 45 s on 4 vCPUs (AMD EPYC).", "r²SCAN single point (18 atoms, 81 k-points): 25 s on 16 vCPUs (AMD EPYC).", "r²SCAN single point with band energies (18 atoms, 20 k-points, bands at 26 k-points): 26 s on 16 vCPUs (AMD EPYC).", "r²SCAN single point with band energies (18 atoms, 20 k-points, bands at 9 k-points): 58 s on 4 vCPUs (AMD EPYC).", "r²SCAN+SOC single point with band energies (18 atoms, 20 k-points, with a search for the band edges over many further k-points): 2.9 min on 16 vCPUs (AMD EPYC).", "Together these used 67 vCPU-minutes."]}}